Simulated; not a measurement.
{"formula": "CsScMo2O8", "space_group": "P-3m1", "property": "effective masses", "method": {"name": "r²SCAN without spin–orbit coupling or phonons, as the bare bands' conductivity masses, averaged over each edge's carriers at 300 K", "program": "The DFT code and BoltzTraP2 26.3.1", "known_error": "We have no test on bands as narrow as its holes', whose masses depend strongly on the functional, and whose real carriers often hop as small polarons, while in our tests the electrons' masses of 12 semiconductors were 8% off HSE06's."}, "notes": ["A carrier's mass is the harmonic mean over directions.", "The distance to the next band is the least at one k-point, among the states within 0.1 eV of the edge.", "The remaining notes are on the crystal's structure and ground state.", "In a wide-gap oxide of Ti, V, Nb, Ta, Mo or W, the gap in r²SCAN is typically 0 to 15% below the measured edge of absorption, by our tests."], "structure": {"cell": {"a": 5.837, "c": 8.083}, "sites": [["Cs", "1a", 0, 0, 0], ["Sc", "1b", 0, 0, 0.5], ["Mo", "2d", "1/3", "2/3", 0.2777], ["O", "2d", "1/3", "2/3", 0.0646], ["O", "6i", 0.1662, 0.8338, 0.3464]], "relaxed_in": "r²SCAN", "starting_structure": "a calculated one from the Materials Cloud three-dimensional crystals database, as copied in the data set Massive Atomic Diversity"}, "values": {"electron_mass_mₑ": 1.4, "electron_masses_by_direction_mₑ": {"in the ab plane": 1.0, "along c": 4.5}, "electron_density_of_states_mass_mₑ": 2.4, "effective_density_of_conduction_states_at_300_K_per_cm3": 9.1e+19, "conduction_bottom_at": "Γ", "distance_to_the_next_conduction_band_eV": 0.0, "hole_mass_mₑ": 4.1, "hole_masses_by_direction_mₑ": {"in the ab plane": 3.3, "along c": 7.7}, "hole_density_of_states_mass_mₑ": 8.4, "effective_density_of_valence_states_at_300_K_per_cm3": 6.1e+20, "valence_top_at": "Γ", "distance_to_the_next_valence_band_eV": 0.02}, "ground_state": {"method": "r²SCAN", "program": "dft", "energy_above_hull_meV_per_atom": 0, "magnetic_order": "none"}, "notes_on_the_results": {"notes": ["Two bands meet at the conduction bottom."]}, "run_times": {"this_property": ["r²SCAN single point with band energies, 2 runs (12 atoms, 48 k-points): 4 s (bands at 1 k-point) and 7 s (bands at 31 k-points) on 4 vCPUs (AMD EPYC).", "r²SCAN single point with band energies, 4 runs (12 atoms, 48 k-points): from 7 s (bands at 180 k-points) to 12 s (bands at 320 k-points) on 16 vCPUs (AMD EPYC), summing to 36 s.", "BoltzTraP2, band interpolation and Boltzmann transport (12 atoms, 8 bands, 326 irreducible k-points): 6 s on 4 vCPUs (Intel Xeon).", "Together these used 11 vCPU-minutes."]}}